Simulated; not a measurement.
{"formula": "ScTiAu6", "space_group": "Pmm2", "property": "electric field gradients and quadrupole couplings", "method": {"name": "r²SCAN", "program": "dft", "known_error": "These runs use the DFT code's usual PAW data, as the ground state did."}, "notes": ["The gradients are for atoms at rest. Vzz is the tensor's principal value of largest size. A coupling is the size of eQVzz/h, for the isotope's tabulated quadrupole moment Q (Stone, IAEA, INDC(NDS)-0833, 2021). A site's number counts its element's sites in the structure's order.", "Spin–orbit coupling is left out, which can move the gradients at and beside Au. In our tests it moved some heavy elements' by next to nothing, and Bi's in Bi₂Se₃ by over half.", "The gradients are those of the magnetic state, whose order, uneven filling of the orbitals or slight distortion can give a site a gradient or an asymmetry that the structure's symmetry forbids. Where it makes a site's atoms differ, the largest is given. An NQR line leaves out the hyperfine field of that order, which would split it.", "The remaining notes are on the crystal's structure and ground state.", "r²SCAN can give a metal moments that are too large, or that the real one lacks, and can choose the wrong order."], "caution": "Some of these results are doubtful; see the notes after them.", "structure": {"cell": {"a": 4.798, "b": 5.866, "c": 4.949}, "sites": [["Sc", "1a", 0, 0, 0], ["Ti", "1d", 0.5, 0.5, 0.3109], ["Au", "1b", 0, 0.5, 0.0097], ["Au", "1c", 0.5, 0, 0.3155], ["Au", "2g", 0, 0.2554, 0.496], ["Au", "2h", 0.5, 0.255, 0.8195]], "relaxed_in": "r²SCAN", "starting_structure": "a calculated one from the Open Quantum Materials Database"}, "values": {"sites": {"Sc": {"Vzz_1e21_V_per_m2": 0.6, "asymmetry": 0.46, "isotope": "45Sc", "quadrupole_coupling_size_MHz": 3.18, "highest_NQR_line_MHz": 0.666}, "Ti": {"Vzz_1e21_V_per_m2": -1.57, "asymmetry": 0.07, "isotope": "49Ti", "quadrupole_coupling_size_MHz": 9.38, "highest_NQR_line_MHz": 2.01}, "Au1": {"Vzz_1e21_V_per_m2": -9.58, "asymmetry": 0.85, "Vzz_axis": "along c", "isotope": "197Au", "quadrupole_coupling_size_MHz": 127, "highest_NQR_line_MHz": 70.5}, "Au2": {"Vzz_1e21_V_per_m2": 10.0, "asymmetry": 0.14, "Vzz_axis": "along a", "isotope": "197Au", "quadrupole_coupling_size_MHz": 132, "highest_NQR_line_MHz": 66.4}, "Au3": {"Vzz_1e21_V_per_m2": 4.49, "asymmetry": 0.34, "Vzz_axis": "at 80° to its shortest bond (to Au)", "isotope": "197Au", "quadrupole_coupling_size_MHz": 59.3, "highest_NQR_line_MHz": 30.2}, "Au4": {"Vzz_1e21_V_per_m2": -3.61, "asymmetry": 0.33, "Vzz_axis": "at 44° to its shortest bond (to Ti)", "isotope": "197Au", "quadrupole_coupling_size_MHz": 47.8, "highest_NQR_line_MHz": 24.3}}}, "ground_state": {"method": "r²SCAN", "program": "dft", "energy_above_hull_meV_per_atom": 27, "magnetic_order": "ferromagnetic", "kind_of_order_is_decided_in_this_method": false}, "notes_on_the_results": {"notes": ["By Löwdin's projections in the DFT code, Au1's d orbitals hold 9.66 electrons, and dxy + dx²−y² − (dxz + dyz)/2 − dz² is −0.01, with z along the axis of Vzz; Au2's d orbitals hold 9.66 electrons, and dxy + dx²−y² − (dxz + dyz)/2 − dz² is 0.00, with z along the axis of Vzz; Au3's d orbitals hold 9.67 electrons, and dxy + dx²−y² − (dxz + dyz)/2 − dz² is −0.02, with z along the axis of Vzz. These counts move charge from anions to cations, so they compare only between sites with like neighbours, and to about 0.03 electron. A positive imbalance makes Vzz more positive, but uneven p orbitals, which aren't counted, often outweigh it.", "The gradient at Au1, Au2, Au3 and Au4 is less sure than the known error says. Those of linear gold(I) were 11 to 38% too small, and those of square-planar gold(III) up to 1.9 mm/s off, most of all where the measured one is near zero.", "At Sc and Ti, a coarser mesh of k-points may change the gradient by up to a quarter, or by 0.04 × 10²¹ V/m² where it is small.", "Where the asymmetry is near 1, Vzz's sign and axis say little.", "The remaining notes are on the crystal's structure and ground state.", "The magnetic order is undecided, since the lowest states are too close to rank with confidence."]}, "run_times": {"this_property": ["r²SCAN single point with electric field gradients (8 atoms, 2,860 k-points, spin-polarised): 3.6 min on 16 vCPUs (Intel Xeon).", "r²SCAN single point with electric field gradients on a coarser k-mesh as a check (8 atoms, 1,296 k-points, spin-polarised): 1.9 min on 16 vCPUs (Intel Xeon).", "r²SCAN single point (8 atoms, 640 k-points, spin-polarised): 60 s on 16 vCPUs (AMD EPYC).", "Together these used 1.8 vCPU-hours."]}}